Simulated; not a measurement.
{"formula": "CoGa2Al6", "space_group": "Immm", "property": "electric field gradients and quadrupole couplings", "method": {"name": "r²SCAN", "program": "dft", "known_error": "In our tests on 74 crystals, 83 quadrupole couplings of various elements lay typically 10% from the measured ones, and within 25% four times in five, though small ones can be far off."}, "notes": ["The gradients are for atoms at rest. Vzz is the tensor's principal value of largest size. A coupling is the size of eQVzz/h, for the isotope's tabulated quadrupole moment Q (Stone, IAEA, INDC(NDS)-0833, 2021). A site's number counts its element's sites in the structure's order.", "The remaining notes are on the crystal's structure and ground state.", "r²SCAN puts the magnetic metals Cr, Fe and Co too low in energy beside many of their compounds, so one that has been made can seem unstable, most of all where that element is among its competing phases."], "caution": "Some of these results are doubtful; see the notes after them.", "values": {"sites": {"Co": {"Vzz_1e21_V_per_m2": -0.75, "asymmetry": 0.35, "isotope": "59Co", "quadrupole_coupling_size_MHz": 7.64, "highest_NQR_line_MHz": 1.62}, "Ga": {"Vzz_1e21_V_per_m2": 0.15, "asymmetry": 0.44, "isotope": "69Ga", "quadrupole_coupling_size_MHz": 0.619, "highest_NQR_line_MHz": 0.319}, "Al1": {"Vzz_1e21_V_per_m2": -3.14, "asymmetry": 0.53, "Vzz_axis": "along a", "isotope": "27Al", "quadrupole_coupling_size_MHz": 11.1, "highest_NQR_line_MHz": 3.18}, "Al2": {"Vzz_1e21_V_per_m2": -2.39, "asymmetry": 0.14, "Vzz_axis": "towards a neighbouring Co", "isotope": "27Al", "quadrupole_coupling_size_MHz": 8.47, "highest_NQR_line_MHz": 2.53}}}, "structure": {"cell": {"a": 4.118, "b": 5.95, "c": 12.454}, "sites": [["Co", "2a", 0, 0, 0], ["Ga", "4i", 0, 0, 0.3325], ["Al", "4h", 0, 0.2788, 0.5], ["Al", "8l", 0, 0.2342, 0.153]], "relaxed_in": "r²SCAN", "starting_structure": "a calculated one from the Alexandria database"}, "ground_state": {"method": "r²SCAN", "program": "dft", "energy_above_hull_meV_per_atom": 16, "magnetic_order": "none"}, "notes_on_the_results": {"notes": ["By Löwdin's projections, Al1's p orbital along the axis of Vzz holds 0.80 electrons, and the two across it 0.62 each on average; Al2's p orbital along the axis of Vzz holds 0.73 electrons, and the two across it 0.60 each on average. These counts move charge from anions to cations, so they compare only between sites with like neighbours, and to about 0.03 electron. In our tests an imbalance of under 0.2 electron followed the gradient poorly.", "At Co and Ga, a coarser mesh of k-points may change the gradient by up to a quarter, or by 0.04 × 10²¹ V/m² where it is small.", "The remaining notes are on the crystal's structure and ground state.", "The crystal's relaxation began in space group C2/m with 9 atoms in the primitive cell, and ended within 0.03 Å of the higher symmetry of space group Immm."]}, "run_times": {"this_property": ["r²SCAN single point with electric field gradients, 2 runs (9 atoms): 12 s (1,248 k-points) and 20 s (2,560 k-points) on 16 vCPUs (AMD EPYC).", "r²SCAN single point (9 atoms, 576 k-points): 8 s on 16 vCPUs (AMD EPYC).", "Together these used 11 vCPU-minutes."]}}